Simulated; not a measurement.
{"formula": "Ca4Ta2O9", "space_group": "P6_3/m", "property": "Bader charges", "method": {"name": "r²SCAN, with Bader's analysis of the density", "program": "our DFT code", "known_error": "In our tests on over 100 crystals, our DFT code's and VASP's mean charges of an element differed by 0.01 e in the median, and by about 0.3 e at most, in perchlorates, where our DFT code's match a calculation with all the electrons."}, "notes": ["Sites are numbered by element in the order of the structure's list, and are given only where an element's atoms differ by 0.05 e or more.", "A Bader charge is not an oxidation state: in a salt it's usually smaller, and in an alloy it also counts how the atoms share the space.", "Our own script averages the atoms' charges, and gives any maximum of the density on a bond between two like atoms of a non-metal or metalloid to those atoms.", "The values leave out spin–orbit coupling.", "The remaining notes are on the crystal's structure and ground state.", "In a wide-gap oxide of Ti, V, Nb, Ta, Mo or W, the gap in r²SCAN is typically 0 to 15% below the measured edge of absorption, by our tests."], "caution": "The crystal's structure or ground state is in some doubt; see the notes after the results.", "values": {"mean_charges_e": {"Ca": 1.61, "Ta": 2.91, "O": -1.36}, "charges_of_unlike_sites_e": {"O1": -1.43, "O2": -1.33}, "mean_basin_volumes_Å3": {"Ca": 12.2, "Ta": 9.5, "O": 15.6}}, "structure": {"cell": {"a": 5.655, "c": 15.022}, "sites": [["Ca", "2a", 0, 0, 0.25], ["Ca", "2b", 0, 0, 0], ["Ca", "4f", "1/3", "2/3", 0.1424], ["Ta", "4f", "1/3", "2/3", 0.6499], ["O", "6h", 0.428, 0.0329, 0.25], ["O", "12i", 0.057, 0.3437, 0.598]], "relaxed_in": "r²SCAN", "starting_structure": "a calculated one from the Materials Project"}, "ground_state": {"method": "r²SCAN", "program": "our DFT code", "energy_above_hull_meV_per_atom": 34, "magnetic_order": "none"}, "notes_on_the_results": {"notes": ["The remaining notes are on the crystal's structure and ground state.", "The crystal's relaxation began in space group P-1 with 30 atoms in the primitive cell, and ended within 0.03 Å of the higher symmetry of space group P6_3/m.", "The crystal lies 34 meV per atom above another structure of this formula, one from the Materials Project in space group P2_1/c."]}, "run_times": {"this_property": ["Our DFT code, r²SCAN single point with Bader charges (30 atoms, 112 k-points): 25 s on 16 vCPUs (AMD EPYC)."]}}